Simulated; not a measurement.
{"formula": "K8SrTe6", "space_group": "I-42m", "property": "Bader charges", "method": {"name": "r²SCAN+rVV10, with Bader's analysis of the density", "program": "our DFT code", "known_error": "In our tests on over 100 crystals, our DFT code's and VASP's mean charges of an element differed by 0.01 e in the median, and by about 0.3 e at most, in perchlorates, where our DFT code's match a calculation with all the electrons."}, "notes": ["Sites are numbered by element in the order of the structure's list, and are given only where an element's atoms differ by 0.05 e or more.", "A Bader charge is not an oxidation state: in a salt it's usually smaller, and in an alloy it also counts how the atoms share the space.", "Our own script averages the atoms' charges, and gives any maximum of the density on a bond between two like atoms of a non-metal or metalloid to those atoms.", "Electrons between the atoms, as in an electride, count as an atom's unless the density has a maximum there.", "The values leave out spin–orbit coupling."], "structure": {"cell": {"a": 13.549, "c": 6.093}, "sites": [["K", "16j", 0.089, 0.2759, 0.2628], ["Sr", "2a", 0, 0, 0], ["Te", "4c", 0, 0.5, 0], ["Te", "8i", 0.152, 0.152, 0.766]], "relaxed_in": "r²SCAN+rVV10", "starting_structure": "a calculated one from the Materials Project"}, "values": {"mean_charges_e": {"K": 0.77, "Sr": 1.45, "Te": -1.27}, "charges_of_unlike_sites_e": {"Te1": -0.8, "Te2": -1.51}, "mean_basin_volumes_Å3": {"K": 22.9, "Sr": 24.6, "Te": 58.6}}, "ground_state": {"method": "r²SCAN+rVV10", "program": "our DFT code", "energy_above_hull_meV_per_atom": 17, "magnetic_order": "none"}, "notes_on_the_results": {"notes": ["The remaining notes are on the crystal's structure and ground state.", "Spin–orbit coupling takes the ground state's density of states at the Fermi level from 0.26 to 0.11 per eV per atom."]}, "run_times": {"this_property": ["Our DFT code, r²SCAN+rVV10 single point with Bader charges (15 atoms, 81 k-points): 1.7 min on 4 vCPUs (Intel Xeon)."]}}